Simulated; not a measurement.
{"formula": "Sc2S3", "space_group": "Fddd", "property": "a calculation that gave no result", "of": {"calculation": "a search for hops in a learned potential", "settings": {"ion": "S", "by": "interstitial"}}, "method": {"name": "a search for hops in a learned potential, for the crystal as relaxed in r²SCAN", "program": "UPET 0.3.1, and the DFT code"}, "notes": ["The remaining notes are on the crystal's structure and ground state.", "The gap in r²SCAN is typically 20 to 30% too narrow, by our tests."], "structure": {"origin_choice": 2, "cell": {"a": 7.414, "b": 10.418, "c": 22.121}, "sites": [["Sc", "16g", 0.125, 0.125, 0.0414], ["Sc", "16g", 0.125, 0.125, 0.3775], ["S", "16e", 0.3654, 0.125, 0.125], ["S", "32h", 0.1166, 0.3702, 0.2056]], "relaxed_in": "r²SCAN", "starting_structure": "a calculated one from the Materials Project"}, "ground_state": {"method": "r²SCAN", "program": "dft", "energy_above_hull_meV_per_atom": 0, "magnetic_order": "none"}, "notes_on_the_results": {"notes": ["No barrier is given for interstitial S, since the search in the learned potential failed to reach the saddle of a hop that may decide the barrier, and a second search, in PET-OMat, gave no sound path either. So DFT had no sound path to calculate. The search ran in the learned potential PET-MAD, in a supercell of 60 atoms that repeats every 10.4 Å, with the crystal's lattice held. The interstitial and its saddles were then relaxed again in a cell of 240 atoms (18.8 Å), whose energies are given. The potential has no notion of charge. The interstitial can rest in several forms. Form A is a pair of S atoms 2.09 Å apart that share one S2 site. Form B, which is 0.02 eV lower, is a pair of S atoms 2.08 Å apart that share one S1 site. Form C, which is 0.22 eV higher, is at (0.05, 0.14, 0.48), with 2 Sc at 2.45 to 2.65 Å and 1 S at 2.04 Å. Form D, which is 0.40 eV higher, is at (0.07, 0.50, 0.07), with 2 Sc at 2.45 to 2.70 Å and 1 S at 2.05 Å. Energies are counted from the interstitial's lowest form. The interstitial's lowest hops are one from form A to form C, of 1.11 Å, with its saddle at 0.36 eV; one from form C to form C, of 1.09 Å in the ab plane, at 0.49 eV; one from form B to form D, in which 2 atoms move together, by 1.60 and 1.11 Å, at 0.51 eV; one from form A to form D, in which 2 atoms move together, by 1.18 and 0.81 Å, at 0.53 eV; one from form B to form A, in which 3 atoms move together, by 2.09, 1.11 and 1.11 Å, at 0.56 eV. Of 39 candidate hops, 17 were followed to a saddle, and 9 of those proved to be several hops in a row. As the potential relaxes them, without DFT, the hops that it followed to a saddle cross the crystal along b at 0.53 eV, which is at best an upper limit. That figure doesn't count as a value. Halfway along, and roughly relaxed by the potential in the smaller cell, 2 hops whose saddles weren't reached lie at 0.36 eV and 0.50 eV. The search broke down there, so that is no result. Their bands had their highest images at 25.74 eV and 23.91 eV when given up, which is no result either. The search was then repeated with PET-OMat as the potential. As the potential relaxes them, without DFT, the hops that it followed to a saddle cross the crystal along ⟨110⟩ at 0.56 eV, which is at best an upper limit. That figure doesn't count as a value. Halfway along, and roughly relaxed by the potential in the smaller cell, one hop whose saddle wasn't reached lies at 0.60 eV. The search broke down there, so that is no result. Its band had its highest image at 0.61 eV when given up, which is no result either. Every barrier, place, length and energy here, but the perfect crystal's, comes from structures that the learned potential relaxed and DFT didn't. Fixed settings of the search for hops, unless a run says otherwise: BFGS relaxes the defect's forms to 0.015 eV/Å or for 150 steps, whichever comes first. A band starts with 5 to 9 images between its ends, and has springs of 1 eV/Å² and the improved tangent. FIRE moves it to 0.3 eV/Å or for 25 steps, and then, with its top image climbing and looser limits for the others, to 0.04 eV/Å or for 80 steps. A band that passes a resting place is split there. A top image that hasn't settled is then moved on its own, by BFGS. A hop is given up if its ends relax to other places, if over 0.12 eV/Å is left on its top image, or if an atom jumps over 2.2 Å between images. In a larger cell BFGS relaxes each form and saddle to 0.01 eV/Å or for 110 steps, with a saddle kept from moving along its band. Any band still running 120 minutes into the search is stopped, and so is any relaxation at 180 minutes. Within one search, any second potential only recalculates the energies, with no atom moved, and its figures aren't given here."]}, "run_times": {"this_calculation": ["The learned potential PET-MAD, relaxations and nudged elastic bands for an interstitial's hops (61 atoms, at least 17 paths, minima and saddles relaxed again with 241 atoms): 32 min on 16 vCPUs (AMD EPYC).", "The learned potential PET-OMat, relaxations and nudged elastic bands for an interstitial's hops (61 atoms, at least 20 paths, minima and saddles relaxed again with 241 atoms): 34 min on 16 vCPUs (AMD EPYC).", "Together these used 17 vCPU-hours."]}}